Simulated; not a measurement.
{"formula": "HgC10N2H8Br2", "space_group": "Cmmm", "property": "quasiparticle band gap", "method": {"name": "G₀W₀ from r²SCAN, without phonons or spin–orbit coupling, but for the values that name the coupling", "program": "dft", "known_error": "In our tests on 16 semiconductors with heavy atoms, none an oxide, G₀W₀ from r²SCAN missed the measured band gap by 0.2 eV on average without spin–orbit coupling, and by 0.13 with it."}, "notes": ["For the gap with spin–orbit coupling, each band edge is moved as the coupling moves it in r²SCAN.", "Excitons absorb light below this gap: in our calculations on halides by 0.1 eV in a network with a narrow gap, as in PbI₂, and by 0.5 to 2.3 eV where the gap is wide or the complexes are separate, as in NaCl, LiF and Cs₂TiBr₆.", "The DFT code gives the quasiparticle levels, and our own scripts extrapolate them in plane waves and k-points and interpolate them onto a denser mesh of k-points.", "Coordinates of k are in the reciprocal axes of the conventional cell."], "caution": "Some of these results are doubtful; see the notes after them.", "structure": {"cell": {"a": 11.62, "b": 12.635, "c": 3.869}, "sites": [["N", "4g", 0.1966, 0, 0], ["H", "8p", 0.0846, 0.3289, 0], ["H", "8p", 0.203, 0.1625, 0], ["Hg", "2a", 0, 0, 0], ["C", "4g", 0.4364, 0, 0], ["C", "8p", 0.1263, 0.4055, 0], ["C", "8p", 0.2452, 0.4088, 0], ["Br", "4j", 0, 0.1703, 0.5]], "relaxed_in": "r²SCAN+rVV10", "starting_structure": "a measured one from the Crystallography Open Database"}, "values": {"band_gap_eV": 3.75, "gap_type": "indirect", "valence_top_at": "zone-boundary point k = (0, 1, 0)", "conduction_bottom_at": "zone-boundary point k = (0, 1, 0.5)", "least_direct_gap_eV": 4.1, "least_direct_gap_at": "zone-boundary point k = (0, 0, 0.5)", "numerical_error_eV": 0.07, "quasiparticle_weight_at_valence_top": 0.78, "quasiparticle_weight_at_conduction_bottom": 0.79, "gap_between_the_same_states_in_r²SCAN_eV": 1.85, "gap_between_the_same_states_with_bare_exchange_eV": 9.1, "band_gap_with_spin_orbit_eV": 3.7, "least_direct_gap_with_spin_orbit_eV": 4.03}, "ground_state": {"method": "r²SCAN+rVV10", "program": "dft", "energy_above_hull_meV_per_atom": 251, "band_gap_eV": 1.84, "band_gap_with_spin_orbit_eV": 1.79, "magnetic_order": "none"}, "notes_on_the_results": {"notes": ["G₀W₀ starts from r²SCAN without rVV10, whose gap on this structure is 1.85 eV.", "On 20 k-points, with the screening and the empty bands cut off at 100 eV, G₀W₀'s gap is an unconverged 3.62 eV. Extrapolating the mesh, from 8 and 20 points, changes that by −0.01 eV. Extrapolating the basis, by runs with harder PAW files and cutoffs of up to 260 eV on a coarser mesh, and by a remainder that is fitted to higher cutoffs in small cells, changes it by +0.13 eV. An edge lies between the mesh's points, where the correction is interpolated. The numerical error is about ±0.07 eV, mostly from the basis.", "G₀W₀ more than doubles r²SCAN's gap, so it depends more than usual on that start. In our tests on 14 such crystals, a start from HSE06 gave 0.1 to 1.3 eV more, with a median of 0.45."]}, "run_times": {"this_property": ["G₀W₀@r²SCAN quasiparticle energies with their ground state, 5 runs (23 atoms): from 10 s (2 k-points, 691 bands, 100 eV screening cutoff) to 38 s (2 k-points, 1,423 bands, 165 eV screening cutoff) on 4 vCPUs (Intel Xeon), summing to 2.1 min.", "G₀W₀@r²SCAN quasiparticle energies with their ground state (23 atoms, 2 k-points, 2,760 bands, 260 eV screening cutoff): 36 s on 16 vCPUs (Intel Xeon).", "r²SCAN+rVV10 single point with band energies, 2 runs (23 atoms, 40 k-points): 15 s (bands at 7 k-points) and 17 s (bands at 1 k-point) on 4 vCPUs (Intel Xeon).", "r²SCAN single point (23 atoms, 40 k-points): 9 s on 4 vCPUs (AMD EPYC).", "r²SCAN single point (23 atoms, 150 k-points): 6 s on 16 vCPUs (AMD EPYC).", "r²SCAN single point with band energies (23 atoms, 40 k-points, bands at 47 k-points): 7 s on 16 vCPUs (AMD EPYC).", "r²SCAN single point with band energies (23 atoms, 40 k-points, bands at 12 k-points): 11 s on 4 vCPUs (AMD EPYC).", "r²SCAN+SOC single point with band energies (23 atoms, 40 k-points, with a search for the band edges over many further k-points): 10 s on 16 vCPUs (Intel Xeon).", "r²SCAN single point with band energies (23 atoms, 40 k-points, bands at 1 k-point): 10 s on 4 vCPUs (Intel Xeon).", "Together these used 28 vCPU-minutes."]}}